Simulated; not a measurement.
{"formula": "C21H21OP", "space_group": "R3", "property": "band gap", "method": {"name": "HSE06, without phonons or spin–orbit coupling, but for the values that name the coupling", "program": "dft", "known_error": "In our tests on crystals of molecules or rare-gas atoms, HSE06's gap was 2 to 4.6 eV narrower than our G₀W₀'s and 3.8 narrower than one measured band gap, though 0.3 above one edge of absorption."}, "notes": ["Coordinates of k are in the reciprocal axes of the conventional cell."], "structure": {"cell": {"a": 16.261, "c": 5.424}, "sites": [["C", "9b", 0.0026, 0.483, 0], ["C", "9b", 0.0123, 0.5585, 0.6112], ["C", "9b", 0.0628, 0.1897, 0.0822], ["C", "9b", 0.0695, 0.2404, 0.296], ["C", "9b", 0.0963, 0.8649, 0.9068], ["C", "9b", 0.11, 0.0187, 0.0402], ["C", "9b", 0.1516, 0.7807, 0.1589], ["H", "9b", 0.0134, 0.2095, 0.4324], ["H", "9b", 0.064, 0.8711, 0.7381], ["H", "9b", 0.0833, 0.7313, 0.8069], ["H", "9b", 0.104, 0.0293, 0.843], ["H", "9b", 0.1504, 0.3694, 0.4994], ["H", "9b", 0.1669, 0.0846, 0.1185], ["H", "9b", 0.1618, 0.7203, 0.1872], ["P", "3a", 0, 0, 0.1806], ["O", "3a", 0, 0, 0.4563]], "relaxed_in": "r²SCAN+rVV10", "starting_structure": "a measured one from the Crystallography Open Database"}, "values": {"band_gap_eV": 5.02, "gap_type": "indirect, but nearly direct", "valence_top_at": "zone-boundary point k = (0.5, 0, 0.5)", "conduction_bottom_at": "Γ", "least_direct_gap_eV": 5.04, "least_direct_gap_at": "Γ", "band_gap_with_spin_orbit_eV": 5.02}, "ground_state": {"method": "r²SCAN+rVV10", "program": "dft", "energy_above_hull_meV_per_atom": 124, "band_gap_eV": 4.23, "magnetic_order": "none"}, "notes_on_the_results": {"notes": ["Spin–orbit coupling doesn't change the gap in r²SCAN on this structure, and so is taken not to change HSE06's.", "The remaining notes are on the crystal's structure and ground state.", "Its volume ends 6% smaller than in the measured structure from which it began. The calculation leaves out thermal and zero-point expansion."]}, "run_times": {"this_property": ["HSE06 single point with band energies (44 atoms, 16 k-points, bands at 2 k-points): 26 s on 16 vCPUs (AMD EPYC).", "r²SCAN single point (44 atoms, 28 k-points): 14 s on 4 vCPUs (AMD EPYC).", "r²SCAN single point (44 atoms, 112 k-points): 15 s on 16 vCPUs (AMD EPYC).", "r²SCAN single point with band energies, 2 runs (44 atoms, 28 k-points): 8 s (bands at 27 k-points) and 12 s (bands at 13 k-points) on 16 vCPUs (AMD EPYC).", "r²SCAN+SOC single point with band energies (44 atoms, 28 k-points, with a search for the band edges over many further k-points): 56 s on 16 vCPUs (AMD EPYC).", "Together these used 32 vCPU-minutes.", "Of these, the runs added for a study of the band edges with spin–orbit coupling (methods run: r²SCAN, r²SCAN+SOC) used 25 vCPU-minutes.", "A calculation may also rest on runs that weren't added for it."]}}